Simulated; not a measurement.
{"formula": "K3NaPu2O6", "space_group": "C2/c", "property": "a calculation that gave no result", "of": {"calculation": "a search for hops corrected by DFT", "settings": {"ion": "Na", "by": "interstitial", "directions": 1}}, "method": {"name": "a search for hops corrected by DFT, for the crystal as relaxed in r²SCAN", "program": "UPET 0.3.1, and the DFT code"}, "notes": ["The remaining notes are on the crystal's structure and ground state.", "A partly filled 5f shell has several states in r²SCAN, and a calculation can end in one that is up to 0.1 eV per atom above the lowest, with another gap and another ranking of the magnetic orders.", "r²SCAN puts the filled 5f levels of plutonium too high and the empty ones too low, so the real gap may be much wider than r²SCAN's, as it was by 1.5 to 2 eV in our tests of three dioxides.", "With spin–orbit coupling a gap in r²SCAN is usually too narrow, so it needn't be nearer the real one than the gap without.", "r²SCAN can choose the wrong magnetic order, or give one to a crystal that really has none."], "caution": "The crystal's structure or ground state is in some doubt; see the notes after the results.", "structure": {"cell": {"a": 6.097, "b": 10.465, "c": 12.486, "beta": 99.32}, "sites": [["K", "4c", 0.25, 0.25, 0], ["K", "8f", 0.2323, 0.0779, 0.5], ["Na", "4e", 0, 0.9161, 0.25], ["Pu", "4e", 0, 0.2499, 0.25], ["Pu", "4e", 0, 0.5835, 0.25], ["O", "8f", 0.0974, 0.4164, 0.1532], ["O", "8f", 0.1523, 0.0997, 0.1553], ["O", "8f", 0.1526, 0.2676, 0.6542]], "relaxed_in": "r²SCAN", "starting_structure": "a guess, made by putting other elements into another crystal's structure, and relaxing or resizing it with learned potentials"}, "ground_state": {"method": "r²SCAN", "program": "dft", "energy_above_hull_meV_per_atom": 0, "magnetic_order": "ferromagnetic", "kind_of_order_is_decided_in_this_method": false}, "notes_on_the_results": {"notes": ["No barrier is given for interstitial Na, since one candidate hop's saddle wasn't reached or wasn't sought, and the learned potential's rough energy halfway along it, 0.00 eV in this supercell, leaves open that this hop gives a lower path, once 0.15 eV is allowed for that energy's error. The search ran in the learned potential PET-OMat, in a supercell of 72 atoms that repeats every 10.5 Å, with the crystal's lattice held. The interstitial is made by adding Na⁺, against a uniform background charge. As the potential relaxes it in this supercell, without DFT, the interstitial can rest in several forms. Form A is a pair of Na atoms 2.37 Å apart that share one Na site. Form B, which is as low, is at (0.46, 0.41, 0.15), with 3 O at 2.22 to 2.25 Å, 3 K at 2.88 to 2.95 Å and 1 Na at 2.36 Å. Form C, which is 0.58 eV higher, is at (0.04, 0.58, 0.47), with 4 O at 2.19 to 2.45 Å, 3 K at 2.54 to 2.58 Å and 1 Pu at 2.79 Å. Form D, which is 0.59 eV higher, is at (0.09, 0.26, 0.47), with 4 O at 2.19 to 2.45 Å, 3 K at 2.54 to 2.59 Å and 1 Pu at 2.80 Å. In r²SCAN, form A is the lowest, and form B is as low. Energies are counted from the interstitial's lowest form, and the potential's values, in the same supercell, are in brackets. Those values, all of the potential's other figures below and the lengths of the hops come from structures that the potential relaxed and DFT didn't. The interstitial's hops calculated in r²SCAN are one from form D to form D, of 2.00 Å, with its saddle at 0.87 eV (0.89); one from form B to form D, in which 2 atoms move together, by 4.30 and 1.24 Å, at 0.87 eV (0.93); one from form A to form D, in which 2 atoms move together, by 3.15 and 1.16 Å, at 0.87 eV (0.93). The potential's own energies, on structures that it relaxed and DFT didn't, give 0.93 eV in this supercell. Taken as they stand, DFT's give a path along [1 0 −1] at 0.87 eV. That figure is at best an upper limit, and doesn't count as a value. In the supercell the potential has 0.94 eV for the saddle that limits its own easiest path, and on the same structures, with no atom moved, a second potential, MACE-MPA-0, has 1.03 eV.", "The remaining notes are on the crystal's structure and ground state.", "The ground state's moments on plutonium are the spins alone, without the orbital moments that spin–orbit coupling brings. The real moments on plutonium, and their order, may be quite different, or they may vanish.", "The magnetic order is undecided, since the lowest states are too close to rank with confidence."]}, "run_times": {"this_calculation": ["The learned potential PET-OMat, relaxations and nudged elastic bands for an interstitial's hops, then single points of the smaller cell in MACE-MPA-0 (73 atoms, at least 26 paths, minima and saddles relaxed again with 289 atoms): 66 min on 16 vCPUs (AMD EPYC).", "The learned potential PET-OMat, finite-difference Hessian to precondition DFT's steps, 5 runs (73 atoms): 44 to 52 s each on 4 vCPUs (AMD EPYC), summing to 4.0 min.", "r²SCAN single point, 12 runs (73 atoms, 4 k-points, spin-polarised, charged cell): 3.5 to 34 min each on 16 vCPUs, summing to 2.9 h.", "r²SCAN single point, with its SCF unconverged (73 atoms, 4 k-points, spin-polarised, charged cell): 9.5 min on 16 vCPUs (Intel Xeon).", "Together these used 66 vCPU-hours."]}}